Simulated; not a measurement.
{"material": "amorphous TiO₂ on monolayer MoSe₂", "family": "amorphous insulators on monolayer channels", "design": {"channel": "MoSe2", "host": "Ti", "guest": null, "share": 0.5, "nitrogen": 0}, "what": "one periodic stack of amorphous TiO₂ and monolayer MoSe₂, with two interfaces", "formula": "Mo12Ti41H8O86Se24", "method": "A stack is periodic, with one perfect trigonal prismatic sheet of 12 formula units between the two faces of a film of the insulator. The film was melted and quenched alone by the learned potential PET-MAD, with every mass set to 25 u, and four hydrogens on each face, which extra anions balance (two H₂O in an oxide). Restraints kept it within 21 Å, the anions apart, and each hydrogen on an anion near its face. That potential, with D3's dispersion, laid the sheet on the film and set the stack's height. Then r²SCAN+rVV10 relaxed its atoms for up to about eight steps at Γ, and r²SCAN at one other k-point lined up the sheet and the film's middle by the potentials at their atoms. The insulator's edges are medians over 6 cells of the glass alone, which PET-MAD quenched and r²SCAN relaxed. They are from PBE0 with 1/ε∞ of exact exchange, in one snapshot of PET-MAD's zero-point and 300 K vibrations. The sheet is cut from the 2H crystal, as r²SCAN+rVV10 relaxes that. Its edges are the free sheet's in HSE06, each moved as spin–orbit coupling moves r²SCAN's. The code is our DFT code, but for the crystal, the spin–orbit shifts and the glass's ε∞, which are VASP's.", "check_against_measurements": {"summary": "This method failed its check, against 20 barriers for holes by photoemission on MoS₂ and WS₂ of one or more layers. A change of insulator was 1.31 eV off (root mean square), where 0.5 was allowed and predicting no change gives 1.28. The values were 1.0 eV off, and the worst, one each of TiO₂ and ZnO, 2.5 eV. Three changes of channel on silica were 0.95 eV off, against 0.57. Six conduction edges by internal photoemission were from 0.4 eV too low to 1.4 eV too high. These figures are from before hydrogen was tethered to the anions in the melt. The channel's gap, which the barrier for electrons subtracts, is unchecked, as are the density, the permittivity and the bonds.", "properties": {}}, "caveats": ["The barriers rest on the dipoles of the film's faces, which the potential and the assumed amount of hydrogen set, and the standard errors leave that out. The potential feels no long-range field, and nothing keeps a film unpolarised. So a stack's barriers are for the film's middle, between faces whose own can differ by 2 eV. An insulator that is grown on a sheet may meet it quite differently, and its screening of the sheet's gap isn't included.", "A stack has a gap if r²SCAN gives it over 0.3 eV at its one k-point. The others are averaged in, and the mean is unsound if they are the majority.", "By our own rule, a cell is partly crystallised if its cations' strongest Bragg peak is over half a perfect crystal's. Glassy ones have 0.15 to 0.4 of it, and some lie between.", "The hybrid's gaps of these glasses can miss those of real films by about 2 eV either way. Silica's is 9.9 eV against a measured 8.9 (Afanas'ev and Stesmans, 2000).", "The quick quench leaves defects in some films, such as molecules of water, or silicon with under four anions."], "this_stack": {"electron_barrier_ev": 0.268, "hole_barrier_ev": 2.593, "r2scan_gap_at_one_k_point_ev": 1.53}, "mean_of_all_stacks": {"electron_barrier_ev": -0.024, "hole_barrier_ev": 2.886, "percent_with_a_gap": 100.0}, "partly_crystallised": false, "strongest_bragg_peak_of_the_cations": 0.257, "closest_pair_across_without_hydrogen": {"atoms": "Se–O", "angstrom": 3.09}, "hydrogens_on_no_anion": 0, "quench_ps": 13.8, "structure_from_learned_potential": {"lattice_angstrom": [[11.46, 0.0, 0.0], [-5.73, 9.924, 0.0], [0.0, 0.0, 24.149]], "sites_fractional": [["Mo", 0.1752, 0.6767, 0.0729], ["Se", 0.8424, 0.3428, 0.0031], ["Se", 0.8425, 0.3436, 0.1408], ["Mo", 0.3423, 0.0101, 0.0725], ["Se", 0.0085, 0.6773, 0.0045], ["Se", 0.0086, 0.6766, 0.1412], ["Mo", 0.1756, 0.1768, 0.0721], ["Se", 0.8426, 0.844, 0.0032], ["Se", 0.8415, 0.8434, 0.1406], ["Mo", 0.3436, 0.5107, 0.0724], ["Se", 0.0087, 0.1764, 0.0034], ["Se", 0.0089, 0.1764, 0.1407], ["Mo", 0.5094, 0.8433, 0.0727], ["Se", 0.1759, 0.5094, 0.0051], ["Se", 0.1756, 0.5096, 0.141], ["Mo", 0.5094, 0.3437, 0.0716], ["Se", 0.1754, 0.0095, 0.0038], ["Se", 0.1751, 0.01, 0.1408], ["Mo", 0.6757, 0.6781, 0.0715], ["Se", 0.3427, 0.3439, 0.0033], ["Se", 0.3429, 0.3434, 0.1404], ["Mo", 0.842, 0.0098, 0.072], ["Se", 0.5087, 0.6775, 0.0034], ["Se", 0.5094, 0.6769, 0.1409], ["Mo", 0.6763, 0.1772, 0.0721], ["Se", 0.3429, 0.8436, 0.0047], ["Se", 0.342, 0.8433, 0.1414], ["Mo", 0.8432, 0.5099, 0.0719], ["Se", 0.5089, 0.1761, 0.0034], ["Se", 0.5094, 0.1776, 0.1404], ["Mo", 0.0079, 0.843, 0.0725], ["Se", 0.6763, 0.5107, 0.003], ["Se", 0.6774, 0.5124, 0.1385], ["Mo", 0.0079, 0.3425, 0.0723], ["Se", 0.675, 0.0094, 0.0036], ["Se", 0.676, 0.0106, 0.1407], ["O", 0.7269, 0.8614, 0.8046], ["O", 0.6151, 0.1449, 0.598], ["O", 0.4272, 0.946, 0.6731], ["O", 0.8418, 0.5022, 0.396], ["O", 0.3717, 0.5049, 0.4622], ["O", 0.7733, 0.2014, 0.5198], ["O", 0.4447, 0.7722, 0.5933], ["Ti", 0.2791, 0.9111, 0.7293], ["Ti", 0.3245, 0.2013, 0.7076], ["O", 0.9141, 0.1376, 0.7529], ["O", 0.9677, 0.5366, 0.8383], ["O", 0.6476, 0.5019, 0.3638], ["O", 0.9305, 0.5488, 0.685], ["O", 0.4623, 0.2375, 0.3762], ["Ti", 0.1896, 0.9816, 0.8274], ["O", 0.0244, 0.5182, 0.5053], ["Ti", 0.3133, 0.8157, 0.8455], ["Ti", 0.5619, 0.8593, 0.7971], ["O", 0.1523, 0.6594, 0.2925], ["O", 0.6929, 0.4373, 0.8], ["O", 0.8422, 0.6246, 0.2721], ["Ti", 0.0414, 0.99, 0.6574], ["O", 0.0416, 0.7975, 0.5308], ["O", 0.3152, 0.7203, 0.4917], ["Ti", 0.3012, 0.619, 0.7338], ["O", 0.659, 0.8295, 0.6698], ["O", 0.7047, 0.6676, 0.6007], ["O", 0.9144, 0.0466, 0.6421], ["O", 0.0797, 0.6997, 0.4396], ["Ti", 0.7224, 0.1486, 0.4433], ["Ti", 0.3843, 0.6088, 0.5198], ["Ti", 0.7928, 0.2006, 0.7683], ["O", 0.1492, 0.1716, 0.7073], ["Ti", 0.6132, 0.7812, 0.5981], ["Ti", 0.5321, 0.7085, 0.3567], ["Ti", 0.6413, 0.3307, 0.3944], ["O", 0.7601, 0.1252, 0.6669], ["O", 0.6232, 0.6849, 0.2973], ["O", 0.1906, 0.9999, 0.3715], ["Ti", 0.8548, 0.7235, 0.5458], ["O", 0.8608, 0.693, 0.7461], ["Ti", 0.9693, 0.3273, 0.5125], ["Ti", 0.7029, 0.8485, 0.4639], ["O", 0.4579, 0.5549, 0.5844], ["O", 0.5428, 0.0411, 0.4696], ["O", 0.2035, 0.4346, 0.7588], ["Ti", 0.8426, 0.6411, 0.6679], ["Ti", 0.5484, 0.4698, 0.6148], ["O", 0.2519, 0.2932, 0.5581], ["Ti", 0.0738, 0.4687, 0.8127], ["O", 0.9037, 0.3228, 0.4406], ["O", 0.5719, 0.7424, 0.5139], ["O", 0.2125, 0.9944, 0.6816], ["O", 0.4533, 0.7861, 0.3069], ["O", 0.8602, 0.5739, 0.5914], ["O", 0.26, 0.9064, 0.4774], ["Ti", 0.1148, 0.8987, 0.4304], ["Ti", 0.0745, 0.285, 0.7208], ["O", 0.9212, 0.927, 0.7251], ["O", 0.485, 0.2071, 0.6811], ["O", 0.8355, 0.8542, 0.5106], ["O", 0.8474, 0.7098, 0.8498], ["O", 0.9523, 0.8098, 0.6377], ["O", 0.2757, 0.8798, 0.5791], ["O", 0.7777, 0.2131, 0.8426], ["Ti", 0.3097, 0.7738, 0.6287], ["O", 0.2843, 0.9472, 0.8789], ["Ti", 0.5723, 0.2213, 0.5362], ["O", 0.9659, 0.1727, 0.5495], ["O", 0.5888, 0.3721, 0.5708], ["O", 0.6404, 0.3055, 0.4674], ["Ti", 0.1495, 0.7184, 0.5161], ["O", 0.9149, 0.3455, 0.5914], ["Ti", 0.4093, 0.875, 0.4441], ["O", 0.0816, 0.3758, 0.8719], ["Ti", 0.8018, 0.1277, 0.5913], ["O", 0.4727, 0.7076, 0.7573], ["O", 0.6802, 0.7239, 0.4088], ["O", 0.3073, 0.0812, 0.7736], ["O", 0.1659, 0.6831, 0.9045], ["Ti", 0.1158, 0.1728, 0.5217], ["O", 0.94, 0.8009, 0.4042], ["O", 0.3071, 0.1859, 0.2753], ["Ti", 0.2973, 0.1761, 0.3496], ["O", 0.1396, 0.043, 0.4793], ["O", 0.5523, 0.4051, 0.2526], ["O", 0.2364, 0.2876, 0.3753], ["Ti", 0.5983, 0.3618, 0.7364], ["O", 0.7045, 0.9557, 0.5719], ["Ti", 0.9686, 0.5129, 0.6152], ["O", 0.4352, 0.3315, 0.7566], ["Ti", 0.7971, 0.9826, 0.703], ["O", 0.4705, 0.8254, 0.8654], ["O", 0.1385, 0.6457, 0.5945], ["O", 0.3821, 0.3603, 0.6518], ["O", 0.1487, 0.8292, 0.7889], ["Ti", 0.2338, 0.4188, 0.4131], ["Ti", 0.5809, 0.1111, 0.6718], ["Ti", 0.2666, 0.4244, 0.6132], ["O", 0.6892, 0.2091, 0.3756], ["O", 0.1096, 0.3051, 0.47], ["O", 0.5306, 0.8227, 0.4153], ["Ti", 0.67, 0.5586, 0.292], ["O", 0.6798, 0.249, 0.7324], ["O", 0.6554, 0.4965, 0.6816], ["O", 0.225, 0.6388, 0.8058], ["O", 0.7746, 0.0245, 0.4388], ["Ti", 0.7931, 0.6407, 0.4153], ["O", 0.3663, 0.5679, 0.3579], ["O", 0.2222, 0.4953, 0.5546], ["O", 0.3169, 0.8377, 0.3809], ["O", 0.3935, 0.1376, 0.5381], ["Ti", 0.8763, 0.8476, 0.7973], ["Ti", 0.8539, 0.589, 0.8072], ["Ti", 0.227, 0.9917, 0.5439], ["O", 0.12, 0.0445, 0.5854], ["O", 0.96, 0.3664, 0.7548], ["O", 0.7792, 0.6067, 0.488], ["O", 0.3089, 0.5847, 0.6621], ["Ti", 0.9934, 0.5144, 0.4267], ["O", 0.2302, 0.7346, 0.7031], ["O", 0.1386, 0.514, 0.3905], ["O", 0.0282, 0.9776, 0.8331], ["O", 0.4066, 0.905, 0.7821], ["Ti", 0.2604, 0.6767, 0.3408], ["O", 0.6578, 0.0123, 0.7515], ["O", 0.1019, 0.3421, 0.6519], ["H", 0.3876, 0.2655, 0.2611], ["H", 0.9309, 0.6378, 0.2797], ["H", 0.5866, 0.3675, 0.2258], ["H", 0.4833, 0.8809, 0.3095], ["H", 0.7338, 0.2607, 0.8562], ["H", 0.999, 0.2975, 0.8836], ["H", 0.0781, 0.6319, 0.8843], ["H", 0.1792, 0.6139, 0.9217]]}, "structure_after_r2scan": {"lattice_angstrom": [[11.46, 0.0, 0.0], [-5.73, 9.924, 0.0], [0.0, 0.0, 24.149]], "sites_fractional": [["Mo", 0.1998, 0.7054, 0.0808], ["Se", 0.8673, 0.372, 0.0113], ["Se", 0.8665, 0.3716, 0.1493], ["Mo", 0.3658, 0.0374, 0.0801], ["Se", 0.0328, 0.7056, 0.0121], ["Se", 0.0332, 0.7053, 0.1496], ["Mo", 0.2, 0.2049, 0.0802], ["Se", 0.8668, 0.8721, 0.011], ["Se", 0.866, 0.8715, 0.1492], ["Mo", 0.3679, 0.5383, 0.0805], ["Se", 0.033, 0.2046, 0.0115], ["Se", 0.0333, 0.2043, 0.1493], ["Mo", 0.5326, 0.8713, 0.0803], ["Se", 0.2006, 0.5375, 0.0131], ["Se", 0.2003, 0.5381, 0.1494], ["Mo", 0.5333, 0.3719, 0.08], ["Se", 0.1993, 0.0379, 0.0113], ["Se", 0.1993, 0.0378, 0.1491], ["Mo", 0.7, 0.7063, 0.0797], ["Se", 0.3669, 0.3715, 0.0113], ["Se", 0.3666, 0.3714, 0.149], ["Mo", 0.8665, 0.038, 0.0802], ["Se", 0.5329, 0.7052, 0.0111], ["Se", 0.5337, 0.7054, 0.1493], ["Mo", 0.7007, 0.2051, 0.0799], ["Se", 0.366, 0.8711, 0.0115], ["Se", 0.3663, 0.8717, 0.1495], ["Mo", 0.8672, 0.5386, 0.0804], ["Se", 0.5331, 0.2046, 0.0113], ["Se", 0.5338, 0.2044, 0.1482], ["Mo", 0.0325, 0.8716, 0.0804], ["Se", 0.7004, 0.5388, 0.0112], ["Se", 0.7009, 0.5406, 0.148], ["Mo", 0.0327, 0.3707, 0.0806], ["Se", 0.6995, 0.0376, 0.0113], ["Se", 0.6998, 0.0381, 0.1489], ["O", 0.7247, 0.8666, 0.7911], ["O", 0.6096, 0.1376, 0.5966], ["O", 0.4198, 0.9384, 0.6706], ["O", 0.8355, 0.494, 0.3935], ["O", 0.3651, 0.4951, 0.4608], ["O", 0.7621, 0.1909, 0.5165], ["O", 0.4379, 0.766, 0.59], ["Ti", 0.2748, 0.9091, 0.7263], ["Ti", 0.3187, 0.1963, 0.7048], ["O", 0.9063, 0.134, 0.7502], ["O", 0.9615, 0.538, 0.8386], ["O", 0.6415, 0.4953, 0.3616], ["O", 0.9301, 0.5421, 0.6821], ["O", 0.454, 0.2304, 0.3741], ["Ti", 0.1851, 0.978, 0.8252], ["O", 0.0173, 0.5082, 0.5024], ["Ti", 0.3071, 0.8132, 0.8442], ["Ti", 0.5506, 0.8571, 0.7931], ["O", 0.1412, 0.6448, 0.2908], ["O", 0.6843, 0.4286, 0.7972], ["O", 0.8433, 0.6154, 0.2751], ["Ti", 0.032, 0.9833, 0.6542], ["O", 0.0348, 0.7898, 0.5279], ["O", 0.3063, 0.7105, 0.4891], ["Ti", 0.2908, 0.6138, 0.7325], ["O", 0.652, 0.8241, 0.6674], ["O", 0.6958, 0.6606, 0.5966], ["O", 0.9078, 0.039, 0.64], ["O", 0.0715, 0.6904, 0.4375], ["Ti", 0.7131, 0.1396, 0.4394], ["Ti", 0.3779, 0.6015, 0.5175], ["Ti", 0.7868, 0.1986, 0.7671], ["O", 0.1436, 0.1684, 0.7048], ["Ti", 0.605, 0.7741, 0.5953], ["Ti", 0.5257, 0.6949, 0.353], ["Ti", 0.6341, 0.3234, 0.3909], ["O", 0.7546, 0.1148, 0.6639], ["O", 0.6161, 0.6705, 0.294], ["O", 0.1841, 0.9883, 0.3682], ["Ti", 0.8482, 0.7176, 0.5429], ["O", 0.8608, 0.6859, 0.7449], ["Ti", 0.9591, 0.3167, 0.5092], ["Ti", 0.6938, 0.8397, 0.4605], ["O", 0.4492, 0.5479, 0.5828], ["O", 0.5345, 0.0313, 0.4648], ["O", 0.1982, 0.4315, 0.7572], ["Ti", 0.841, 0.6334, 0.6658], ["Ti", 0.544, 0.4649, 0.6118], ["O", 0.2422, 0.2843, 0.558], ["Ti", 0.0658, 0.4684, 0.8137], ["O", 0.8955, 0.3129, 0.4374], ["O", 0.5651, 0.7321, 0.5113], ["O", 0.2057, 0.9896, 0.6793], ["O", 0.4444, 0.7706, 0.3034], ["O", 0.8533, 0.5656, 0.5898], ["O", 0.2524, 0.8971, 0.4747], ["Ti", 0.1078, 0.8902, 0.4277], ["Ti", 0.0691, 0.2807, 0.7198], ["O", 0.9191, 0.9213, 0.7216], ["O", 0.478, 0.1967, 0.6808], ["O", 0.8286, 0.8466, 0.5072], ["O", 0.826, 0.7028, 0.847], ["O", 0.9441, 0.8013, 0.6345], ["O", 0.2672, 0.8691, 0.5764], ["O", 0.764, 0.2008, 0.8411], ["Ti", 0.3015, 0.7632, 0.6274], ["O", 0.2809, 0.9445, 0.8769], ["Ti", 0.5694, 0.2143, 0.5336], ["O", 0.9565, 0.1617, 0.546], ["O", 0.5819, 0.3637, 0.5685], ["O", 0.6339, 0.2968, 0.4641], ["Ti", 0.142, 0.7095, 0.5135], ["O", 0.9064, 0.3348, 0.5876], ["Ti", 0.4016, 0.8637, 0.4405], ["O", 0.0785, 0.3793, 0.8729], ["Ti", 0.7949, 0.1184, 0.5886], ["O", 0.4635, 0.7025, 0.7551], ["O", 0.6728, 0.7148, 0.406], ["O", 0.3032, 0.0769, 0.7712], ["O", 0.172, 0.6808, 0.9067], ["Ti", 0.1086, 0.1637, 0.5197], ["O", 0.9332, 0.7934, 0.4016], ["O", 0.297, 0.1835, 0.2743], ["Ti", 0.2879, 0.1662, 0.3481], ["O", 0.135, 0.0366, 0.4763], ["O", 0.5513, 0.3836, 0.256], ["O", 0.2243, 0.2742, 0.3754], ["Ti", 0.5921, 0.355, 0.7332], ["O", 0.6973, 0.9471, 0.5679], ["Ti", 0.9618, 0.503, 0.6122], ["O", 0.4289, 0.3266, 0.7537], ["Ti", 0.7868, 0.973, 0.7034], ["O", 0.467, 0.8227, 0.8618], ["O", 0.1303, 0.6368, 0.5914], ["O", 0.3789, 0.3559, 0.6495], ["O", 0.1472, 0.8261, 0.7879], ["Ti", 0.2274, 0.4101, 0.4115], ["Ti", 0.5781, 0.1026, 0.6705], ["Ti", 0.2601, 0.4186, 0.6112], ["O", 0.6815, 0.2021, 0.3718], ["O", 0.1027, 0.2986, 0.4689], ["O", 0.5211, 0.8093, 0.4125], ["Ti", 0.668, 0.547, 0.289], ["O", 0.6836, 0.251, 0.7261], ["O", 0.6522, 0.4903, 0.6785], ["O", 0.2184, 0.637, 0.8042], ["O", 0.7652, 0.0152, 0.4352], ["Ti", 0.7877, 0.6324, 0.4127], ["O", 0.3598, 0.5541, 0.3553], ["O", 0.2154, 0.488, 0.5528], ["O", 0.3066, 0.8231, 0.3779], ["O", 0.3903, 0.1284, 0.5346], ["Ti", 0.8692, 0.8412, 0.7932], ["Ti", 0.8417, 0.5825, 0.8076], ["Ti", 0.2224, 0.9831, 0.5412], ["O", 0.1127, 0.0352, 0.5818], ["O", 0.9544, 0.364, 0.7563], ["O", 0.7746, 0.5977, 0.4857], ["O", 0.2993, 0.5839, 0.6594], ["Ti", 0.9867, 0.5054, 0.4241], ["O", 0.2212, 0.7298, 0.7015], ["O", 0.1338, 0.5059, 0.3888], ["O", 0.0203, 0.9679, 0.8294], ["O", 0.4021, 0.9014, 0.7796], ["Ti", 0.2538, 0.6636, 0.3375], ["O", 0.6468, 0.0124, 0.7467], ["O", 0.0949, 0.3402, 0.6512], ["H", 0.3832, 0.2597, 0.2616], ["H", 0.9331, 0.6279, 0.2791], ["H", 0.5762, 0.3391, 0.2283], ["H", 0.4769, 0.8659, 0.3006], ["H", 0.7177, 0.2412, 0.8592], ["H", 0.0052, 0.3011, 0.8902], ["H", 0.0792, 0.6308, 0.8919], ["H", 0.1878, 0.6127, 0.9237]]}, "definitions": "The barrier for holes is the channel's valence edge less the insulator's, and that for electrons is the insulator's conduction edge less the channel's. By our own rule, the glass's valence edge passes over one filled level for every 20 anions, which in oxides usually puts it 0.2 to 0.7 eV under the highest, and with nitrogen can put it further. Its conduction edge passes over up to as many empty levels that are spread over fewer than ten atoms.", "run_times": ["r²SCAN and HSE06 on the channel in our DFT code, 2 runs (3 to 12 atoms): 10 to 58 s each on 16 vCPUs (AMD EPYC).", "melt, quench and vibrations of the glass with PET-MAD, 6 runs (105 atoms): 1,273 to 3,228 s each on 4 vCPUs (AMD EPYC, Intel Xeon).", "r²SCAN relaxation of the glass in our DFT code, 6 runs (105 atoms): 143 to 1,404 s each on 16 vCPUs (AMD EPYC, Intel Xeon).", "levels of the glass in our DFT code, once with HSE06 and twice with dielectric-dependent PBE0, 6 runs (105 atoms): 282 to 732 s each on 16 vCPUs (AMD EPYC).", "melt and quench of the film with PET-MAD, 16 runs (135 atoms): 877 to 2,241 s each on 4 vCPUs (AMD EPYC, Intel Xeon).", "relaxation of the sheet on the film with PET-MAD and D3, 16 runs (171 atoms): 319 to 635 s each on 4 vCPUs (AMD EPYC, Intel Xeon).", "r²SCAN+rVV10 relaxation of the stack in our DFT code, 16 runs (171 atoms): 70 to 280 s each on 16 vCPUs (AMD EPYC, Intel Xeon)."]}